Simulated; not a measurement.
{"step": "Si3H8* → SiH3SiH2SiH2* + H*", "covered_by": "W*, 23 in the cell, or 18.5 a nm²", "face": "tetragonal WSi₂(112)", "about": "Part of a network of reactions for the thermal atomic layer deposition of WSi2 on itself. The slab was cut from the crystal at rev-vdW-DF2's lattice (a = 3.226, c = 7.858 Å), and is 8.4 Å thick, with its lowest 57% of atoms held and Si outermost. In rev-vdW-DF2 it had the lowest surface energy of 19 endings of 9 low-index faces that aren't polar, each in its smallest cell, at chemical potentials midway between those of the film's equilibria with its two neighbouring solids. In rev-vdW-DF2's tests of this slab with Cl, CO and an adatom, a finer k-mesh than the energies' moved an energy of adsorption by up to 0.005 eV (0.3%), a wider cell (where the site was the same) by 0.04 eV (2.4%), and more held layers by 0.09 eV (5.5%), where the percentages are of those energies' mean size. Its outer atoms shift off their symmetric places, in patterns that lie within 0.02 eV a cell of one another. The film is taken to be this form of the crystal, though it may grow in another, or be amorphous.", "method": "Plane-wave PAW DFT in our DFT code. rev-vdW-DF2 made the structures and vibrations, from starts that learned potentials proposed, and r²SCAN+rVV10, optB88-vdW and RPBE are single points on those structures. optB88-vdW is close kin to rev-vdW-DF2, so their agreement shows little. RPBE has no dispersion, so it binds large fragments too weakly, to the slab and to each other. A star marks what is adsorbed. Energies are electronic, with no zero-point energy unless they say so. PET-MAD ran with D3 dispersion. The slab is W24Si60, with its lowest 48 atoms held, in a cell of 1.24 nm² by 27.5 Å, with a dipole correction. Its k-mesh is 2×2 shifted for structures and 3×3 for energies, which are extrapolated from a Gaussian smearing of 0.2 eV. Each energy had a search for lower electronic states. rev-vdW-DF2's also tested for a magnet, and the other methods have spin only where it found one. In a bond or a structure the slab's atoms are marked (s) and the layer's (l), and z is from the slab's highest atom under the layer alone. Atoms count as bonded within 1.22 times the sum of their covalent radii plus 0.1 Å, and hollows of different stacking aren't told apart. Wavenumbers are with the slab held still, so by the reduced mass the stretch of a bond to one of its atoms is too low, by up to about half where that atom is much the lighter. The layer is held still too, so the stretch of a heavy atom's bond to one of its light atoms can be several times too low. The layer serves as the surface. Its atoms stay near their places in the lowest arrangement found in which all touch the slab, and none of the slab's moves by over about 1.8 Å. Each energy is taken against that layer alone. Whatever the equation names is added to the whole layer. Whether such a layer would form, or last at a process's temperature, isn't tested here. Each reactant and product is at its lowest found, in a cell of its own with the whole layer.", "the_layer_alone_in_rev-vdW-DF2": {"copies_by_their_bonds": {"W to 1 Si": 8, "W to 5 Si and 2 W": 5, "W to 2 Si": 4, "W to 3 Si and 1 W": 3, "W to 2 Si and 1 W": 2, "W to 5 Si and 1 W": 1}, "contacts_of_bonding_length_between_copies": {"W–W": 73}}, "search": "The learned potential PET-MAD began 18 scans and 40 guesses with the bonds half made, and refined the lowest. DFT tried 3 of its lowest paths, and a lower one may exist. Moves between sites are taken to be faster than the step.", "known_errors": ["Against 15 barriers of small molecules on Ru, Rh, Ir and NiAl, derived from measurements (three are those of functionals that match molecular beams, one of them RPBE), the mean absolute error was 0.41 eV (46% of the mean size) in rev-vdW-DF2, 0.50 (55%) in r²SCAN+rVV10, 0.35 (39%) in optB88-vdW and 0.16 (18%) in RPBE. On average rev-vdW-DF2 put the 7 from the gas 0.56 eV (77%) too low, the 5 splittings on the surface 0.29 eV (31%) too low and the 3 recombinations 0.28 eV (22%) too high. In rev-vdW-DF2, 29 differences between them of over 0.2 eV (0.87 on average) were 58% off, and 86% had the right sign. So rev-vdW-DF2 missed our pass mark (0.2 eV and 25%, with differences under 50% off and 85% right in sign). RPBE met it. Trends between faces are barely tested. No measured case had a halogen, a precursor or a large ligand, or was on Mo or a silicide.", "That check is of clean faces. Among spectators only two values were checked, water's binding among O on Ru and CO's barrier to burning among O on Rh (with 0.44 of a layer, against the measured 0.5), and the mean absolute error was 0.18 eV (20% of the mean size) in rev-vdW-DF2, 0.33 (37%) in r²SCAN+rVV10, 0.18 (21%) in optB88-vdW and 0.27 (30%) in RPBE. These are too few for a pass.", "A lower arrangement may exist. A fragment that is no step's reactant has seldom had such a start.", "Of 161 random states and tops on covered faces, a search twice as long from another seed found one lower by over 0.1 eV for 29 (18%), by 1.12 eV at most, and only a higher one for 25. It found one for 1 of the 2 that had none.", "In 14 random cases with no spin in the narrower cells, VASP's r²SCAN+rVV10 gave the saddles' heights over their two ends within 0.008 eV of this program's on average (1.0% of their mean size), and 0.04 eV at worst."], "outcome": "On the lowest proposed path DFT found no saddle, and its start relaxed straight to the products. The top is no stationary point: DFT relaxed it with its reacting coordinates held where PET-MAD's path was highest, and with springs on any other bond within the adsorbate that was about to part.", "top_above_the_free_molecule_eV": {"covered": {"r²SCAN+rVV10": -7.77, "optB88-vdW": -6.51, "RPBE": -5.59, "signs": "agree"}, "clean": {"rev-vdW-DF2": -0.28, "r²SCAN+rVV10": -0.25, "optB88-vdW": -0.28, "RPBE": 0.7}}, "top_above_the_products_eV": {"covered": {"optB88-vdW": 0.2, "RPBE": 0.13}, "clean": {"rev-vdW-DF2": 1.52, "r²SCAN+rVV10": 1.72, "optB88-vdW": 1.59, "RPBE": 1.65}}, "rates": {"about": "By transition-state theory, at kT/h over the highest in free energy of the top and the two sides, with no tunnelling, diffusion or count of equivalent paths. Where two fragments meet, a constant is per site, and is to be multiplied by both coverages. The adsorbate's atoms vibrate harmonically on a rigid slab, with imaginary modes and those under 50 cm⁻¹ raised to that, which understates the entropy of what is loosely bound. They leave out the layer's own vibrations and the entropy of its arrangements. The reactants apart have no energy here, so no rise to them is counted.", "°C": [200, 300, 400], "backward": {"rev-vdW-DF2_zero_point_change_to_the_top_eV": -0.02, "rev-vdW-DF2_prefactor_over_the_top_at_300_°C_per_s": "2.9e+12", "log10_rate_constant_per_s": {"rev-vdW-DF2": [11.0, 11.3, 11.5], "r²SCAN+rVV10": [11.0, 11.3, 11.5], "optB88-vdW": [10.6, 10.9, 11.2], "RPBE": [11.4, 11.6, 11.7], "range": [0.8, 0.7, 0.5], "range_without_RPBE": [0.4, 0.4, 0.3]}}}, "in_rev-vdW-DF2": {"apart": {"H*": "H to 2 W", "SiH3SiH2SiH2*": "Si to 3 W (×2); H to 1 W (×3); Si to 2 W"}, "along_the_path": {"top": {"eV_against_the_top_on_the_structures_mesh": 0.0, "parting_Si1–H2_Å": 1.74, "bonded": "Si to 4 W (×2); H to 1 W (×4); Si to 2 W"}, "after": {"eV_against_the_top_on_the_structures_mesh": -0.38, "parting_Si1–H2_Å": 2.63, "bonded": "Si to 4 W (×2); H to 1 W (×4); Si to 2 W"}}, "at_the_top": {"bonds_to_the_slab_Å": {"Si1–W(l)": [2.42, 2.67, 2.7, 3.16], "H2–W(l)": [1.86], "H4–W(l)": [1.82], "Si5–W(l)": [2.47, 2.61, 2.75, 2.99], "H6–W(l)": [1.86], "Si8–W(l)": [2.5, 2.64], "H10–W(l)": [1.86]}, "own_bonds_Å": {"Si1–H2": 1.74, "Si1–H3": 1.5, "Si1–H4": 1.76, "Si1–Si5": 2.81, "Si5–H6": 1.76, "Si5–H7": 1.5, "Si5–Si8": 2.8, "Si8–H9": 1.5, "Si8–H10": 1.75, "Si8–H11": 1.5}, "bader_charge_e": -1.18, "bader_charges_e": {"Si1": 1.21, "Si5": 0.79, "Si8": 1.51}, "work_function_eV": {"the_layer_alone": 4.53, "with_it": 4.69}, "wavenumbers_cm-1": "93 141 189 200 228 259 319 332 344 389 407 431 437 483 556 608 616 631 673 699 902 925 1007 1012 1049 1469 1484 1502 1632 2061 2091 2095 2119", "structure_Å": "Si1 0.00 0.00 4.00; H2 0.31 1.71 4.10; H3 0.08 -0.05 5.49; H4 -1.64 -0.61 4.20; Si5 1.58 -2.32 4.02; H6 3.33 -2.54 4.09; H7 1.60 -2.09 5.50; Si8 1.16 -5.05 4.48; H9 0.31 -5.39 5.67; H10 1.28 -6.70 3.93; H11 2.57 -4.93 5.00; W(l) -1.07 0.92 1.17; W(l) 1.21 -0.83 2.08; W(l) 0.95 1.88 2.36; W(l) -1.93 -1.11 2.47; W(l) 2.17 -3.45 1.32; W(l) 3.77 -1.84 2.42; W(l) 0.01 -3.85 2.61; W(l) 1.17 -6.25 2.13"}}, "notes": ["Si3H8* has no energy on this layer, as no state was found in which both stay whole.", "Past the top further bonds part, to give SiH3SiH2* + SiH2* + H*, so the path doesn't end at the equation's products.", "The two faces' tops are bound in unlike ways, so their difference includes a change of path."], "doubts": ["Some of these results are doubtful; see the notes after them."], "notes_on_the_results": {"doubts": ["In rev-vdW-DF2 1 of 2 starts of SiH3SiH2SiH2* didn't stay as they were. The lowest of those became SiH2SiH2SiH* + 2 H*, 1.20 eV below the given state, which may be short-lived.", "The layer itself may not last. In rev-vdW-DF2 a structure of it in which a copy rose out of contact with the slab lay 0.14 eV lower, and was set aside."]}, "run_times": ["a search for a fragment's layers with the learned potential PET-MAD (112 atoms): 5,081 s on 16 vCPUs (AMD EPYC).", "anneals by molecular dynamics, and relaxations with a learned potential, and not DFT (107 atoms): 39 s on one shared H100.", "relaxations with a learned potential, and not DFT (107 atoms): 2 s on one shared H100.", "rev-vdW-DF2 relaxation of a slab in our DFT code, 5 runs (107 atoms): 134 to 256 s each on 16 vCPUs (AMD EPYC).", "rev-vdW-DF2 single point on a slab in our DFT code, with a search for lower electronic states, 4 runs (107 to 118 atoms): 27 to 498 s each on 16 vCPUs (AMD EPYC).", "a search for a fragment's poses with the learned potential PET-MAD (118 atoms): 2,422 s on 16 vCPUs (Intel Xeon).", "a search for a step's saddles with the learned potential PET-MAD (118 atoms): 1,128 s on 16 vCPUs (AMD EPYC).", "rev-vdW-DF2 search for a saddle and its ends in our DFT code, with the learned potential PET-MAD choosing the steps (118 atoms): 4,628 s on 16 vCPUs (Intel Xeon).", "r²SCAN+rVV10 single point on a slab in our DFT code, with a search for lower electronic states, 2 runs (107 to 118 atoms): 396 to 458 s each on 16 vCPUs (Intel Xeon).", "optB88-vdW single point on a slab in our DFT code, with a search for lower electronic states, 2 runs (107 to 118 atoms): 53 to 59 s each on 16 vCPUs (AMD EPYC).", "RPBE single point on a slab in our DFT code, with a search for lower electronic states, 2 runs (107 to 118 atoms): 47 to 131 s each on 16 vCPUs (AMD EPYC, Intel Xeon).", "rev-vdW-DF2 force constants of an adsorbate by finite differences in our DFT code, 2 runs (118 atoms): 438 to 578 s each on 16 vCPUs (AMD EPYC, Intel Xeon)."]}